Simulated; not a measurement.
{"formula": "Sr3Ga3Si", "space_group": "C2/m", "property": "plasma frequency and Fermi velocity", "method": {"name": "r²SCAN", "program": "The DFT code and BoltzTraP2 26.3.1", "known_error": "In our tests on 28 metals, its plasma frequencies missed the measured ones by 13% in the median and were mostly too high, most of all in the magnets Fe and FeSn, at 1.7 and 2.6 times the measured."}, "notes": ["The sums over the Fermi surface are at 300 K, without spin–orbit coupling. The plasma frequency is Drude's, unscreened. All electrons are taken to have one mean free path λ, which isn't calculated. Correlations that make electrons heavier are left out."], "caution": "Some of these results are doubtful; see the notes after them.", "structure": {"cell": {"a": 12.151, "b": 4.339, "c": 15.331, "beta": 109.35}, "sites": [["Sr", "4i", 0.0159, 0, 0.3899], ["Sr", "4i", 0.1103, 0, 0.9225], ["Sr", "4i", 0.2401, 0, 0.2345], ["Ga", "4i", 0.3239, 0, 0.4592], ["Ga", "4i", 0.4014, 0, 0.9215], ["Ga", "4i", 0.4685, 0, 0.7661], ["Si", "4i", 0.2846, 0, 0.6164]], "relaxed_in": "r²SCAN", "starting_structure": "a calculated one from the Alexandria database"}, "values": {"plasma_frequency_eV": 2.52, "rms_fermi_velocity_1e5_m_per_s": 3.98, "resistivity_times_mean_free_path_1e-16_ohm_m2": 32.9, "lowest_plasma_frequency_eV": 1.16, "highest_plasma_frequency_eV": 3.9, "resistivity_times_mean_free_path_along_best_axis_1e-16_ohm_m2": 14.1, "resistivity_times_mean_free_path_along_worst_axis_1e-16_ohm_m2": 133}, "ground_state": {"method": "r²SCAN", "program": "dft", "energy_above_hull_meV_per_atom": 104, "magnetic_order": "none"}, "notes_on_the_results": {"notes": ["The plasma frequency is 3.90 eV along b, 1.61 at 5° from the normal to the bc plane and 1.16 at 5° from c, with a root mean square of 2.52. On their own k-mesh, these sums have 0.42 states per eV and atom at the Fermi level.", "The resistivity times λ is 14.1 × 10⁻¹⁶ Ω m² along b, 77.6 at 2° from the normal to the bc plane and 133 at 2° from c, with a harmonic mean of 32.9.", "A check of the slopes at some points suggests that the interpolation makes the plasma frequency about 3% too low."]}, "run_times": {"this_property": ["r²SCAN single point with band energies, 15 runs (14 atoms, 144 k-points): from 15 s (bands at 62 k-points) to 2.2 min (bands at 2,143 k-points) on 16 vCPUs, summing to 18 min.", "BoltzTraP2, band interpolation and Boltzmann transport, 5 runs (14 atoms, 7 bands): from 3 s (62 irreducible k-points) to 55 s (2,998 irreducible k-points) on 4 vCPUs, summing to 69 s.", "BoltzTraP2, band interpolation and Boltzmann transport (14 atoms, 7 bands, 8,572 irreducible k-points): 3.1 min on 32 vCPUs (Intel Xeon).", "Together these used 6.5 vCPU-hours."]}}